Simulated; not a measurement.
{"formula": "ZrNb4Ir5", "space_group": "P4/mmm", "property": "orbital make-up of the electronic states", "method": {"name": "r²SCAN, with Löwdin's projections of the states", "program": "our DFT code", "known_error": "In our tests on 61 crystals, our DFT code and VASP agreed within 0.05 eV on a centre and 1 point on a share nine times in ten, but another choice of orbitals often changes a share by 10 to 60% of itself, and typically moves a centre by 0.1 eV, or by 0.3 for an early metal's d and 0.7 for a metal's p."}, "notes": ["Our DFT code projects the states on free atoms' orbitals, made orthogonal by Löwdin's method, and our own script averages over energy, so counts and shares are approximate.", "A shell's centre is the mean energy of the middle 80% of its filled states, over all its element's atoms, and its marks are the means around their 10% and 90% points. Its count includes its share of the bonds, so a formally empty shell has one too.", "Energies are from the Fermi level, and states are counted down to −12 eV, or −17 for Zr 4d and Nb 4d. A shell may have gaps between its marks, so its centre is a mean and needn't be a level. Weight in a distant band can pull a mark far out, and the centre too.", "Densities of states are of both spins, and are converged to about 5%, except beside narrow peaks and in dips. Those at the Fermi level are averaged over about 0.1 eV, so beside a steep edge they take in its tail.", "The rest of the states lies in shells that aren't named, such as most elements' outer s, or in no orbital, as between the atoms. Most metals' empty p shells aren't projected on, so their neighbours' counts and shares take in part of that weight.", "These states are calculated without spin–orbit coupling, which would split Ir 5d."], "structure": {"cell": {"a": 2.902, "c": 19.202}, "sites": [["Zr", "1a", 0, 0, 0], ["Nb", "2g", 0, 0, 0.2014], ["Nb", "2g", 0, 0, 0.4006], ["Ir", "1d", 0.5, 0.5, 0.5], ["Ir", "2h", 0.5, 0.5, 0.1049], ["Ir", "2h", 0.5, 0.5, 0.3005]], "relaxed_in": "r²SCAN", "starting_structure": "a calculated one from the Alexandria database"}, "values": {"filled_shells": {"Zr 4d": {"electrons_per_atom": 3.1, "centre_eV": -2.68, "lower_mark_eV": -5.3, "upper_mark_eV": -0.3}, "Nb 4d": {"electrons_per_atom": 4.2, "centre_eV": -2.78, "lower_mark_eV": -5.4, "upper_mark_eV": -0.4}, "Ir 5d": {"electrons_per_atom": 7.9, "centre_eV": -3.22, "lower_mark_eV": -5.1, "upper_mark_eV": -1.2}}, "states_at_the_fermi_level_per_eV_per_atom": 0.81, "mean_states_per_eV_per_atom_in_ranges_from_the_fermi_level": {"−1.5 to 0 eV": 0.9, "−0.3 to 0 eV": 0.84, "0 to 0.3 eV": 0.78, "0 to 1.5 eV": 0.6}, "shares_at_the_fermi_level_percent": {"Nb 4d": 49, "Ir 5d": 26, "Zr 4d": 13, "the rest": 12}, "states_at_the_fermi_level_per_eV_per_atom_of_its_element": {"Zr 4d": 1.04, "Nb 4d": 0.99, "Ir 5d": 0.42}}, "ground_state": {"method": "r²SCAN", "program": "our DFT code", "energy_above_hull_meV_per_atom": 56, "magnetic_order": "none"}, "notes_on_the_results": {"notes": ["Within 1.5 eV of the Fermi level the density of states, per eV and atom and averaged over about 0.1 eV, is highest (1.13) at −0.65 eV. Within 1.5 eV of the Fermi level it is lowest (0.40) at +1.05 eV."]}, "run_times": {"this_property": ["Our DFT code, r²SCAN single point with density of states (10 atoms, 432 k-points, 2,116-point k-mesh for the density of states): 22 s on 16 vCPUs (AMD EPYC)."]}}